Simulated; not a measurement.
{"formula": "Rb4PbU3O12", "space_group": "Im-3m", "property": "band gap", "method": {"name": "HSE06, without phonons or spin–orbit coupling, but for the values that name the coupling", "program": "dft", "known_error": "In our three tests on gaps that end in an empty f level, HSE06 without spin–orbit coupling lay 0 to 1.1 eV above the measured optical gap."}, "notes": ["Whether the gap is direct is left open, since the calculated cell is nearly 4 copies of a smaller one, whose bands it folds together.", "The change that spin–orbit coupling makes to the gap is from HSE06 made self-consistent with it."], "structure": {"cell": {"a": 8.787}, "sites": [["Rb", "8c", 0.25, 0.25, 0.25], ["Pb", "2a", 0, 0, 0], ["U", "6b", 0, 0.5, 0.5], ["O", "12d", 0.25, 0, 0.5], ["O", "12e", 0.2806, 0, 0]], "relaxed_in": "r²SCAN", "starting_structure": "a calculated one from the Alexandria database"}, "values": {"band_gap_eV": 3.48, "gap_type": null, "least_direct_gap_eV": null, "band_gap_with_spin_orbit_eV": 3.05}, "ground_state": {"method": "r²SCAN", "program": "dft", "energy_above_hull_meV_per_atom": 0, "band_gap_eV": 1.91, "band_gap_with_spin_orbit_eV": 1.66, "magnetic_order": "none"}, "run_times": {"this_property": ["HSE06 single point with band energies, 2 runs (20 atoms, 3×3×3 k-mesh): 53 s (bands at 3 k-points) and 58 s (bands at 2 k-points) on 16 vCPUs.", "HSE06+SOC single point with band energies (20 atoms, 3×3×3 k-mesh, bands at 2 k-points): 3.1 min on 32 vCPUs (Intel Xeon).", "Together these used 2.2 vCPU-hours."]}}